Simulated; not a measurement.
{"formula": "Y4Au2In5", "space_group": "P2/m", "property": "Mössbauer parameters", "of": {"nucleus": "197Au"}, "method": {"name": "r²SCAN", "program": "dft", "known_error": "Those of linear gold(I) were 11 to 38% too small, and those of square-planar gold(III) up to 1.9 mm/s off, most of all where the measured one is near zero."}, "notes": ["Spin–orbit coupling is left out, which can move the gradients at and beside Au and In. In our tests it moved some heavy elements' by next to nothing, and Bi's in Bi₂Se₃ by over half.", "The line was fitted to shifts from −1.47 to +2.45 mm/s, so one outside that range may be further off."], "values": {"sites": {"Au": {"isomer_shift_mm_per_s": null, "quadrupole_splitting_mm_per_s": 2.63, "Vzz_1e21_V_per_m2": 23.3, "asymmetry": 0.63, "Vzz_axis": "along b"}}}, "structure": {"cell": {"a": 7.706, "b": 3.637, "c": 9.814, "beta": 94.78}, "sites": [["Y", "2m", 0.261, 0, 0.5607], ["Y", "2m", 0.3195, 0, 0.1317], ["Au", "2n", 0.4284, 0.5, 0.362], ["In", "1b", 0, 0.5, 0], ["In", "2n", 0.0447, 0.5, 0.3138], ["In", "2n", 0.3253, 0.5, 0.8492]], "relaxed_in": "r²SCAN", "starting_structure": "a calculated one from the Alexandria database"}, "ground_state": {"method": "r²SCAN", "program": "dft", "energy_above_hull_meV_per_atom": 60, "magnetic_order": "none"}, "notes_on_the_results": {"notes": ["The parameters are for atoms at rest. Velocities are for the γ ray of 77.3 keV. The splitting has the sign of eQVzz, for the ground level's tabulated quadrupole moment Q of +547 mb (Stone, IAEA, INDC(NDS)-0833, 2021).", "At Au the isomer shift comes out as +5.70 mm/s.", "By Löwdin's projections in the DFT code, Au's d orbitals hold 9.55 electrons, and dxy + dx²−y² − (dxz + dyz)/2 − dz² is −0.03, with z along the axis of Vzz. These counts move charge from anions to cations, so they compare only between sites with like neighbours, and to about 0.03 electron. A positive imbalance makes Vzz more positive, but uneven p orbitals, which aren't counted, often outweigh it.", "The isomer shift is against a source in Pt, from the density at the nucleus by a straight line that is fitted to the measured shifts of 12 sites. It misses those by nearly a fifth of their range, so the shift isn't given as a value."]}, "run_times": {"this_property": ["r²SCAN single point with electric field gradients (11 atoms, 720 k-points): 97 s on 4 vCPUs (Intel Xeon).", "r²SCAN single point with electric field gradients on a coarser k-mesh as a check (11 atoms, 320 k-points): 37 s on 4 vCPUs (Intel Xeon).", "r²SCAN single point (11 atoms, 320 k-points): 18 s on 16 vCPUs (AMD EPYC).", "Together these used 14 vCPU-minutes."]}}